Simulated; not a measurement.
{"formula": "CuMnP2O7", "space_group": "C2", "property": "lattice thermal conductivity", "of": {"temperature_K": 300}, "method": {"name": "harmonic phonons by finite displacements in r²SCAN+U", "program": "Our DFT code for the forces and phonopy 4.13 for the interpolation, with our own scripts for the force constants and sums", "known_error": "In our tests of r²SCAN, 11 of 136 crystals with a measured structure had an imaginary mode, and in 7 crystals whose lowest mode was at 20i to 73i cm⁻¹, VASP's lay within 9 cm⁻¹ of it."}, "notes": ["Wavevectors q are in the reciprocal axes of the conventional cell.", "The remaining notes are on the crystal's structure and ground state.", "r²SCAN binds monovalent Cu in oxides too weakly against divalent Cu and the metal, by about 0.1 eV for each Cu atom in our test against measurement. So it makes Cu₂O unstable against CuO and Cu, though the real one is stable.", "r²SCAN+U can choose the wrong magnetic order, or give one to a crystal that really has none."], "caution": "Some of these results are doubtful; see the notes after them.", "values": {"conductivity_W_per_m_K": null}, "structure": {"cell": {"a": 6.745, "b": 8.393, "c": 4.53, "beta": 106.49}, "sites": [["Cu", "2a", 0, 0, 0], ["Mn", "2a", 0, 0.3825, 0], ["P", "4c", 0.209, 0.6932, 0.4079], ["O", "2b", 0, 0.6932, 0.5], ["O", "4c", 0.1217, 0.1874, 0.2835], ["O", "4c", 0.2147, 0.8474, 0.2308], ["O", "4c", 0.2144, 0.5466, 0.2183]], "relaxed_in": "r²SCAN+U (U = 1.7 eV on Mn)", "starting_structure": "a calculated one from the Open Quantum Materials Database"}, "ground_state": {"method": "r²SCAN+U", "program": "our DFT code", "energy_above_hull_meV_per_atom": 30, "magnetic_order": "antiferromagnetic"}, "notes_on_the_results": {"notes": ["No conductivity was calculated, since the Boltzmann equation needs every phonon to be real.", "There are imaginary modes at 5 of the 6 wavevectors that were calculated. The lowest calculated mode is 52i cm⁻¹ at q = (1, 0, 1/2). It has 83% of its kinetic energy on O. O moves furthest. So the crystal would distort at 0 K, unless zero-point motion prevents it. Heat can make such a structure stable, which harmonic phonons can't show.", "The remaining notes are on the crystal's structure and ground state.", "The crystal lies 30 meV per atom above another structure of this formula, one built by analogy with a form of ZnMnP₂O₇, in space group P2_1/c.", "The crystal has moments on Cu, which has no U, and in our tests on such compounds the gap in r²SCAN+U was typically a third of HSE06's."]}, "run_times": {"this_property": ["Our DFT code, r²SCAN+U single point, 155 runs (spin-polarised): from 30 s (22 atoms, 240 k-points) to 2.4 min (44 atoms, 120 k-points) on 16 vCPUs (AMD EPYC), summing to 3.7 h.", "Our DFT code, PBEsol+U single point, 4 runs (22 atoms, spin-polarised): from 7 s (24 k-points, light settings) to 18 s (45 k-points) on 4 vCPUs (AMD EPYC), summing to 55 s.", "Our DFT code, PBEsol+U single point, 2 runs (22 atoms, spin-polarised): 18 s (144 k-points) and 19 s (192 k-points) on 16 vCPUs (AMD EPYC).", "Our DFT code, PBEsol+U search for the lowest filling of the orbitals, 2 runs (22 atoms, 12 k-points, spin-polarised, light settings): 10 to 80 s each on 4 vCPUs (AMD EPYC).", "Our DFT code, PBEsol+U relaxation (22 atoms, 96 k-points, spin-polarised, 8 steps): 27 s on 16 vCPUs (AMD EPYC).", "Our DFT code, PBEsol+U single point with band energies, 2 runs (22 atoms, 144 k-points, spin-polarised): 22 s (bands at 30 k-points) and 44 s (bands at 160 k-points) on 16 vCPUs (AMD EPYC).", "Our DFT code, PBEsol+U DFPT permittivity and Born charges with their ground state (22 atoms, 96 k-points, further k-points of its own for the field's response, spin-polarised): 80 s on 16 vCPUs (AMD EPYC).", "phonopy, phonon spectrum and thermal properties from given force constants (11 atoms): 3 s on 4 vCPUs (AMD EPYC).", "phonopy, phonon density of states from given force constants (11 atoms): 2 s on 4 vCPUs (AMD EPYC).", "Together these used 60 vCPU-hours."]}}